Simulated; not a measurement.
{"formula": "Sc4Mg2Zr", "space_group": "Cmmm", "property": "magnetic ordering temperature, exchange couplings and magnons", "method": {"name": "r²SCAN linear response, with a classical Monte Carlo", "program": "The DFT code and UppASD 6.0.2"}, "notes": ["The spins are turned slightly, with all the electrons free to relax, and the energy is mapped on E = −Σ J e·e over pairs of unit vectors, so a positive J favours parallel spins.", "The response is on a k-mesh of 484 points, with 82 empty bands and a smearing of 0.1 eV.", "The model leaves out anisotropy, which can hold a collinear order against a small gain.", "The Curie–Weiss temperature is much rougher than an ordering temperature, and can have the wrong sign where couplings compete.", "A coupling's neighbours are the number of such pairs that an atom of its first site has, on average.", "An element's sites are numbered as they come in the structure."], "caution": "Some of these results are doubtful; see the notes after them.", "structure": {"cell": {"a": 3.248, "b": 32.882, "c": 3.215}, "sites": [["Sc", "4i", 0, 0.0688, 0], ["Sc", "4j", 0, 0.3598, 0.5], ["Mg", "4i", 0, 0.2098, 0], ["Zr", "2c", 0.5, 0, 0.5]], "relaxed_in": "r²SCAN", "starting_structure": "a calculated one from the Alexandria database"}, "values": {"neel_temperature_K": null, "mean_field_temperature_K": null, "curie_weiss_temperature_K": 126, "model_keeps_the_order": false, "magnon_bandwidth_meV": null, "mean_spins_with_what_they_induce_μB": {"Sc2": 1.01}, "chief_couplings": [{"pair": "Sc2–Sc2", "distance_Å": 3.22, "neighbours": 2, "spins": "parallel", "J_meV": 20.8}, {"pair": "Sc2–Sc2", "distance_Å": 3.25, "neighbours": 2, "spins": "parallel", "J_meV": 21.3}, {"pair": "Sc2–Sc2", "distance_Å": 4.57, "neighbours": 4, "spins": "parallel", "J_meV": -4.4}, {"pair": "Sc2–Sc2", "distance_Å": 6.43, "neighbours": 2, "spins": "parallel", "J_meV": -4.2}, {"pair": "Sc2–Sc2", "distance_Å": 6.5, "neighbours": 2, "spins": "parallel", "J_meV": -6.6}, {"pair": "Sc2–Sc2", "distance_Å": 7.4, "neighbours": 2, "spins": "opposed", "J_meV": -3.3}, {"pair": "Sc2–Sc2", "distance_Å": 9.74, "neighbours": 2, "spins": "parallel", "J_meV": -1.9}, {"pair": "Sc2–Sc2", "distance_Å": 9.77, "neighbours": 2, "spins": "opposed", "J_meV": -1.5}, {"pair": "Sc2–Sc2", "distance_Å": 9.77, "neighbours": 2, "spins": "opposed", "J_meV": -1.0}]}, "ground_state": {"method": "r²SCAN", "program": "dft", "energy_above_hull_meV_per_atom": 103, "magnetic_order": "antiferromagnetic"}, "notes_on_the_results": {"notes": ["In this calculation it is a metal. The moment on Sc1 (0.15 μB) counts as induced, and not as a spin.", "All of one atom's couplings add up to: Sc2 +55.7 meV. In such a sum each counts as positive where it favours this order. The model fades them out between 7 and 14 Å, and each sum is of the faded ones, though the chief couplings are given whole. In the model, parallel spins lie 12 meV per spin above this order, with the structure held.", "Cooled in UppASD, the model ends in a spiral or canted state, 6.9 meV per spin below this order. That gain is 19.9% of the cooled state's energy. In that state the Sc2–Sc2 pairs at 3.25 Å that are parallel in this order have a mean cosine of +0.50, and the Sc2–Sc2 pairs at 6.50 Å that are parallel in this order have a mean cosine of −0.50.", "In a classical Monte Carlo (UppASD) the cooled state orders at 137 K, against 268 K in mean field. Since that state isn't the collinear order that was calculated, neither of its temperatures is given as a value. Couplings from small turns may not hold so far from the calculated order, so they suggest only that turning some spins would lower it. Moments this small change their size as they turn, which the model leaves out, so the temperatures may be wrong by a factor of two or more.", "The remaining notes are on the crystal's structure and ground state.", "DFT often gives a metal weak moments that the real one lacks, so this one's may not be real.", "Against the structure on which the magnetic orders were first compared, the lowest one's relaxation strains the crystal by up to 3.4%."]}, "run_times": {"this_property": ["r²SCAN single point (7 atoms, 90 k-points, spin-polarised, light settings): 34 s on 4 vCPUs (Intel Xeon).", "r²SCAN single point with exchange couplings (7 atoms, 484 k-points, spin-polarised): 27 min on 16 vCPUs (Intel Xeon).", "UppASD, classical Heisenberg Monte Carlo temperature scan with the model's ground state (2 spins and 141 couplings per cell, supercells of some thousands of spins): 1.7 min on 16 vCPUs (Intel Xeon).", "Together these used 7.6 vCPU-hours."]}}